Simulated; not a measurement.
{"formula": "HfNbGe", "space_group": "I4/mmm", "property": "Bader charges", "method": {"name": "r²SCAN, with Bader's analysis of the density", "program": "our DFT code", "known_error": "In our tests on over 100 crystals, our DFT code's and VASP's mean charges of an element differed by 0.01 e in the median, and by about 0.3 e at most, in perchlorates, where our DFT code's match a calculation with all the electrons."}, "notes": ["A Bader charge is not an oxidation state: in a salt it's usually smaller, and in an alloy it also counts how the atoms share the space.", "Our own script averages the atoms' charges, and gives any maximum of the density on a bond between two like atoms of a non-metal or metalloid to those atoms.", "Electrons between the atoms, as in an electride, count as an atom's unless the density has a maximum there.", "The values leave out spin–orbit coupling."], "caution": "The crystal's structure or ground state is in some doubt; see the notes after the results.", "structure": {"cell": {"a": 3.847, "c": 14.782}, "sites": [["Hf", "4e", 0, 0, 0.1768], ["Nb", "4c", 0, 0.5, 0], ["Ge", "4e", 0, 0, 0.3636]], "relaxed_in": "r²SCAN", "starting_structure": "a calculated one, made by putting other elements into a structure from the Materials Project or the Crystallography Open Database and relaxing it with the learned potential PET-OMat"}, "values": {"mean_charges_e": {"Hf": 1.39, "Nb": 0.38, "Ge": -1.77}, "mean_basin_volumes_Å3": {"Hf": 15.7, "Nb": 16.3, "Ge": 22.7}}, "ground_state": {"method": "r²SCAN", "program": "our DFT code", "energy_above_hull_meV_per_atom": 7, "magnetic_order": "none"}, "notes_on_the_results": {"notes": ["The remaining notes are on the crystal's structure and ground state.", "The crystal lies 7 meV per atom above another structure of this formula, one built by analogy with a form of ZrMnGe, in space group Pnma."]}, "run_times": {"this_property": ["Our DFT code, r²SCAN single point with Bader charges (6 atoms, 800 k-points): 20 s on 4 vCPUs (AMD EPYC)."]}}